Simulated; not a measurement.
{"series": "On NiCl₂(10-14), one Ni atom takes one H after another", "what_changes": "their number", "about": "These values are gathered from the members' own records, and the series may have further members that aren't given here. A pair of members is compared in the methods that have both. The methods disagree on it if two put it in opposite orders, each by more than any stated margin, and it's otherwise too close to tell if one is within that margin. Signs are counted likewise. A percentage is null where the mean size is within the margin. Agreement between methods doesn't show that they're right.", "quantities": [{"quantity": "the energy to take up the last ligand from its acid, in eV", "methods_and_checks": ["A model of a step in thermal atomic layer etching. Materials and reagents are varied systematically, so this pair needn't be a known or workable etch. Each value is the energy of its equation's right side less the left, so a large positive one is a very unfavourable step. What isn't in square brackets is a gas. Each gas is the one written molecule, though some would condense or form dimers, as those of Al and Ga do strongly. Plane-wave PAW DFT, with no zero-point terms. Learned potentials proposed the structures, r²SCAN+rVV10 converged them, and any other method is a single point on those. RPBE has no dispersion term, so can put a state that dispersion binds, as it does a large adsorbed molecule, far too high. This sort missed our check against the temperatures at which chlorosilanes and TiCl₄ begin to etch fluoride powders, which tests only an order. Over 17 cases, the energy of an atom's whole removal from one flat face in r²SCAN+rVV10 put 28 of 38 like pairs (74%) in the measured order, where the mark was 75% and chance gives 50%. Those cases rest on seven slabs, and no other ligand or sort of surface was tested. With two or more ligands on the atom, one search alone can miss a far lower form. "], "members": [{"member": "1", "note": "[surface] + H₂ → [Ni with 1 H] + HCl. By DFT, the surface with 1 H on its Ni atom and 1 Cl fewer is metastable by about 0.3 eV. HSE06-D3(BJ) is less sure here.", "HSE06-D3(BJ)": 1.79, "rev-vdW-DF2": 1.47, "RPBE": 1.16, "ωB97M-V": 1.81}, {"member": "2", "note": "[Ni with 1 H] + H₂ → [Ni with 2 H] + HCl. The Ni ion's spin changes, on which methods differ much. By DFT, the surface with 1 H on its Ni atom and 1 Cl fewer is metastable by about 0.3 eV. HSE06-D3(BJ) and rev-vdW-DF2 are less sure here. Its own record lists a doubt.", "HSE06-D3(BJ)": 1.51, "rev-vdW-DF2": 0.45, "RPBE": 0.16}]}, {"quantity": "the energy for the atom to leave with its ligands, in eV", "methods_and_checks": ["A model of a step in thermal atomic layer etching. Materials and reagents are varied systematically, so this pair needn't be a known or workable etch. Each value is the energy of its equation's right side less the left, so a large positive one is a very unfavourable step. What isn't in square brackets is a gas. Each gas is the one written molecule, though some would condense or form dimers, as those of Al and Ga do strongly. Plane-wave PAW DFT, with no zero-point terms. Learned potentials proposed the structures, r²SCAN+rVV10 converged them, and any other method is a single point on those. RPBE has no dispersion term, so can put a state that dispersion binds, as it does a large adsorbed molecule, far too high. This sort missed our check against the temperatures at which chlorosilanes and TiCl₄ begin to etch fluoride powders, which tests only an order. Over 17 cases, the energy of an atom's whole removal from one flat face in r²SCAN+rVV10 put 28 of 38 like pairs (74%) in the measured order, where the mark was 75% and chance gives 50%. Those cases rest on seven slabs, and no other ligand or sort of surface was tested. With two or more ligands on the atom, one search alone can miss a far lower form. "], "members": [{"member": "1", "note": "[Ni with 1 H] → [vacancy] + NiHCl. By DFT, the surface with 1 H on its Ni atom and 1 Cl fewer is metastable by about 0.3 eV. HSE06-D3(BJ) is less sure here.", "r²SCAN+rVV10": 3.08, "HSE06-D3(BJ)": 2.94, "rev-vdW-DF2": 2.9, "RPBE": 1.72, "ωB97M-V": 3.06}, {"member": "2", "note": "[Ni with 2 H] → [vacancy] + NiH₂. In r²SCAN+rVV10 another spin of NiH₂ lies within 0.3 eV, which the other methods didn't calculate and may prefer. The Ni ion's spin changes, on which methods differ much. rev-vdW-DF2 is less sure here. Its own record lists a doubt.", "r²SCAN+rVV10": 3.44, "HSE06-D3(BJ)": 2.87, "rev-vdW-DF2": 3.87, "RPBE": 2.9}], "agreement": {"margin": 0.03, "all methods but RPBE": {"on_each_member's_sign": {"agree": 2, "disagree": 0}, "on_each_pair's_order": {"agree": 0, "disagree": 1}}, "all methods": {"on_each_member's_sign": {"agree": 2, "disagree": 0}, "on_each_pair's_order": {"agree": 0, "disagree": 1}}, "HSE06-D3(BJ) against r²SCAN+rVV10": {"on_each_member's_sign": {"agree": 2, "disagree": 0}, "on_each_pair's_order": {"agree": 0, "disagree": 1}, "mean_difference": -0.355, "mean_absolute_difference_as_percent_of_the_mean_size": 10.9, "mean_absolute_difference_in_changes_between_members_as_percent_of_their_mean_size": 119.4}, "rev-vdW-DF2 against r²SCAN+rVV10": {"on_each_member's_sign": {"agree": 2, "disagree": 0}, "on_each_pair's_order": {"agree": 1, "disagree": 0}, "mean_difference": 0.125, "mean_absolute_difference_as_percent_of_the_mean_size": 9.4, "mean_absolute_difference_in_changes_between_members_as_percent_of_their_mean_size": 169.4}, "RPBE against r²SCAN+rVV10": {"on_each_member's_sign": {"agree": 2, "disagree": 0}, "on_each_pair's_order": {"agree": 1, "disagree": 0}, "mean_difference": -0.95, "mean_absolute_difference_as_percent_of_the_mean_size": 29.1, "mean_absolute_difference_in_changes_between_members_as_percent_of_their_mean_size": 227.8}}}, {"quantity": "the energy of the whole removal from this site, in eV", "methods_and_checks": ["A model of a step in thermal atomic layer etching. Materials and reagents are varied systematically, so this pair needn't be a known or workable etch. Each value is the energy of its equation's right side less the left, so a large positive one is a very unfavourable step. What isn't in square brackets is a gas. Each gas is the one written molecule, though some would condense or form dimers, as those of Al and Ga do strongly. Plane-wave PAW DFT, with no zero-point terms. Learned potentials proposed the structures, r²SCAN+rVV10 converged them, and any other method is a single point on those. RPBE has no dispersion term, so can put a state that dispersion binds, as it does a large adsorbed molecule, far too high. This sort missed our check against the temperatures at which chlorosilanes and TiCl₄ begin to etch fluoride powders, which tests only an order. Over 17 cases, the energy of an atom's whole removal from one flat face in r²SCAN+rVV10 put 28 of 38 like pairs (74%) in the measured order, where the mark was 75% and chance gives 50%. Those cases rest on seven slabs, and no other ligand or sort of surface was tested. With two or more ligands on the atom, one search alone can miss a far lower form. "], "members": [{"member": "1", "note": "[surface] + H₂ → [vacancy] + NiHCl + HCl.", "r²SCAN+rVV10": 4.99, "HSE06-D3(BJ)": 4.74, "rev-vdW-DF2": 4.37, "RPBE": 2.89, "ωB97M-V": 4.87}, {"member": "2", "note": "[surface] + 2 H₂ → [vacancy] + NiH₂ + 2 HCl. In r²SCAN+rVV10 another spin of NiH₂ lies within 0.3 eV, which the other methods didn't calculate and may prefer. rev-vdW-DF2 is less sure here. Its own record lists a doubt.", "r²SCAN+rVV10": 6.51, "HSE06-D3(BJ)": 6.17, "rev-vdW-DF2": 5.79, "RPBE": 4.23, "ωB97M-V": 6.29}], "agreement": {"margin": 0.03, "all methods but RPBE": {"on_each_member's_sign": {"agree": 2, "disagree": 0}, "on_each_pair's_order": {"agree": 1, "disagree": 0}}, "all methods": {"on_each_member's_sign": {"agree": 2, "disagree": 0}, "on_each_pair's_order": {"agree": 1, "disagree": 0}}, "HSE06-D3(BJ) against r²SCAN+rVV10": {"on_each_member's_sign": {"agree": 2, "disagree": 0}, "on_each_pair's_order": {"agree": 1, "disagree": 0}, "mean_difference": -0.295, "mean_absolute_difference_as_percent_of_the_mean_size": 5.1, "mean_absolute_difference_in_changes_between_members_as_percent_of_their_mean_size": 5.9}, "rev-vdW-DF2 against r²SCAN+rVV10": {"on_each_member's_sign": {"agree": 2, "disagree": 0}, "on_each_pair's_order": {"agree": 1, "disagree": 0}, "mean_difference": -0.67, "mean_absolute_difference_as_percent_of_the_mean_size": 11.7, "mean_absolute_difference_in_changes_between_members_as_percent_of_their_mean_size": 6.6}, "ωB97M-V against r²SCAN+rVV10": {"on_each_member's_sign": {"agree": 2, "disagree": 0}, "on_each_pair's_order": {"agree": 1, "disagree": 0}, "mean_difference": -0.17, "mean_absolute_difference_as_percent_of_the_mean_size": 3.0, "mean_absolute_difference_in_changes_between_members_as_percent_of_their_mean_size": 6.6}, "RPBE against r²SCAN+rVV10": {"on_each_member's_sign": {"agree": 2, "disagree": 0}, "on_each_pair's_order": {"agree": 1, "disagree": 0}, "mean_difference": -2.19, "mean_absolute_difference_as_percent_of_the_mean_size": 38.1, "mean_absolute_difference_in_changes_between_members_as_percent_of_their_mean_size": 11.8}}}, {"quantity": "the energy of the whole removal from the bulk crystal, in eV", "methods_and_checks": ["A model of a step in thermal atomic layer etching. Materials and reagents are varied systematically, so this pair needn't be a known or workable etch. Each value is the energy of its equation's right side less the left, so a large positive one is a very unfavourable step. What isn't in square brackets is a gas. Each gas is the one written molecule, though some would condense or form dimers, as those of Al and Ga do strongly. Plane-wave PAW DFT, with no zero-point terms. Learned potentials proposed the structures, r²SCAN+rVV10 converged them, and any other method is a single point on those. RPBE has no dispersion term, so can put a state that dispersion binds, as it does a large adsorbed molecule, far too high. This sort missed our check against the temperatures at which chlorosilanes and TiCl₄ begin to etch fluoride powders, which tests only an order. Over 17 cases, the energy of an atom's whole removal from one flat face in r²SCAN+rVV10 put 28 of 38 like pairs (74%) in the measured order, where the mark was 75% and chance gives 50%. Those cases rest on seven slabs, and no other ligand or sort of surface was tested. With two or more ligands on the atom, one search alone can miss a far lower form. "], "members": [{"member": "1", "note": "[Ni's share of the crystal] + H₂ → NiHCl + HCl.", "r²SCAN+rVV10": 4.18, "HSE06-D3(BJ)": 4.0, "rev-vdW-DF2": 3.66, "RPBE": 2.39, "ωB97M-V": 4.03}, {"member": "2", "note": "[Ni's share of the crystal] + 2 H₂ → NiH₂ + 2 HCl. In r²SCAN+rVV10 another spin of NiH₂ lies within 0.3 eV, which the other methods didn't calculate and may prefer. Its own record lists a doubt.", "r²SCAN+rVV10": 5.7, "HSE06-D3(BJ)": 5.43, "rev-vdW-DF2": 5.07, "RPBE": 3.73, "ωB97M-V": 5.45}], "agreement": {"margin": 0.03, "all methods but RPBE": {"on_each_member's_sign": {"agree": 2, "disagree": 0}, "on_each_pair's_order": {"agree": 1, "disagree": 0}}, "all methods": {"on_each_member's_sign": {"agree": 2, "disagree": 0}, "on_each_pair's_order": {"agree": 1, "disagree": 0}}, "HSE06-D3(BJ) against r²SCAN+rVV10": {"on_each_member's_sign": {"agree": 2, "disagree": 0}, "on_each_pair's_order": {"agree": 1, "disagree": 0}, "mean_difference": -0.225, "mean_absolute_difference_as_percent_of_the_mean_size": 4.6, "mean_absolute_difference_in_changes_between_members_as_percent_of_their_mean_size": 5.9}, "rev-vdW-DF2 against r²SCAN+rVV10": {"on_each_member's_sign": {"agree": 2, "disagree": 0}, "on_each_pair's_order": {"agree": 1, "disagree": 0}, "mean_difference": -0.575, "mean_absolute_difference_as_percent_of_the_mean_size": 11.6, "mean_absolute_difference_in_changes_between_members_as_percent_of_their_mean_size": 7.2}, "ωB97M-V against r²SCAN+rVV10": {"on_each_member's_sign": {"agree": 2, "disagree": 0}, "on_each_pair's_order": {"agree": 1, "disagree": 0}, "mean_difference": -0.2, "mean_absolute_difference_as_percent_of_the_mean_size": 4.0, "mean_absolute_difference_in_changes_between_members_as_percent_of_their_mean_size": 6.6}, "RPBE against r²SCAN+rVV10": {"on_each_member's_sign": {"agree": 2, "disagree": 0}, "on_each_pair's_order": {"agree": 1, "disagree": 0}, "mean_difference": -1.88, "mean_absolute_difference_as_percent_of_the_mean_size": 38.1, "mean_absolute_difference_in_changes_between_members_as_percent_of_their_mean_size": 11.8}}}]}